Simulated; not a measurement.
{"formula": "KNa2P3O9", "space_group": "P-1", "property": "surface energy and band edges", "of": {"face": "(1 0 0)", "termination": "O, with KO2 at 0.57 Å beneath it as cut"}, "method": {"name": "r²SCAN on a slab, with HSE06 for the band edges that are marked so", "program": "dft", "known_error": "In our tests on ten faces, ionisation energies were on average 0.4 eV off in HSE06 and 0.8 in r²SCAN, and up to 1.1 and 1.7 too low (MgO), and seven faces' affinities 0.3 and 0.4 eV off on average, and up to 0.9 and 1.2; the surface energy is untested."}, "notes": ["The cut breaks 9.2 K–O (2.67 to 3.01 Å) and 9.2 Na–O (2.37 to 3.00 Å) bonds per nm², for the two new faces together.", "The slab is bare and stoichiometric. A learned potential (PET-OMat) chose its cut and starting positions, from which r²SCAN relaxed it, with its middle held. A reconstruction may have been missed.", "The remaining notes are on the crystal's structure and ground state.", "The gap in r²SCAN is typically 20 to 30% too narrow, by our tests."], "caution": "Some of these results are doubtful; see the notes after them.", "values": {"surface_energy_J_per_m2": 0.26, "ionisation_energy_eV": 7.1, "electron_affinity_eV": 1.07, "ionisation_energy_hse06_eV": 7.97, "electron_affinity_hse06_eV": 0.81, "gap_at_face_eV": 6.03, "tensile_surface_stress_averaged_over_directions_N_per_m": 0.6, "outer_atoms_move_out_from_slab_middle_A": {"O": -0.14}}, "structure": {"cell": {"a": 6.728, "b": 6.878, "c": 9.449, "alpha": 86.91, "beta": 70.04, "gamma": 75.55}, "sites": [["K", "2i", 0.1588, 0.4648, 0.1628], ["Na", "2i", 0.2274, 0.9273, 0.8294], ["Na", "2i", 0.2851, 0.2166, 0.4869], ["P", "2i", 0.237, 0.7448, 0.4763], ["P", "2i", 0.2931, 0.9547, 0.1942], ["P", "2i", 0.3746, 0.3877, 0.7811], ["O", "2i", 0.0623, 0.6496, 0.5671], ["O", "2i", 0.1492, 0.8723, 0.3503], ["O", "2i", 0.1576, 0.0042, 0.0963], ["O", "2i", 0.248, 0.2659, 0.7386], ["O", "2i", 0.2583, 0.5785, 0.8697], ["O", "2i", 0.3326, 0.867, 0.548], ["O", "2i", 0.3943, 0.1067, 0.2294], ["O", "2i", 0.4317, 0.5682, 0.3662], ["O", "2i", 0.479, 0.7483, 0.1264]], "relaxed_in": "r²SCAN", "starting_structure": "a measured one from the Crystallography Open Database", "slab": {"atoms": 90, "thickness_A": 18.4, "surface_cell": {"a": 6.88, "b": 9.45, "gamma": 86.9}}}, "ground_state": {"method": "r²SCAN", "program": "dft", "energy_above_hull_meV_per_atom": 1, "magnetic_order": "none"}, "notes_on_the_results": {"notes": ["The gap is wider than any in our tests, so the band edges may be off by more than in those."]}, "run_times": {"this_property": ["The learned potential PET-OMat, first guess at the structure, which DFT may not use (30 atoms): 11 s on 4 vCPUs (AMD EPYC).", "The learned potential PET-OMat, screening and relaxations of candidate slabs, 3 runs (at most 128 atoms): from 3.0 min (1 face) to 12 min (15 faces) on 16 vCPUs, summing to 19 min.", "r²SCAN relaxation in a fixed cell, 6 runs (cell with vacuum): from 19 s (60 atoms, 6 k-points, 7 steps) to 43 s (60 atoms, 9 k-points, 6 steps) on 16 vCPUs, summing to 2.9 min.", "r²SCAN single point, 12 runs: from 7 s (60 atoms, 4 k-points, cell with vacuum) to 47 s (90 atoms, 9 k-points, cell with vacuum) on 16 vCPUs, summing to 3.9 min.", "r²SCAN single point with band energies, 3 runs (90 atoms, 9 k-points, cell with vacuum): from 48 s to 1.9 min (both of those: bands at 17 k-points) on 16 vCPUs, summing to 4.0 min.", "r²SCAN single point with band energies, 2 runs (30 atoms, 18 k-points, bands at 1 k-point): 18 s each on 4 vCPUs (Intel Xeon).", "HSE06 single point with band energies (30 atoms, 18 k-points, bands at 3 k-points): 16 s on 16 vCPUs (AMD EPYC).", "HSE06 single point, 3 runs (60 atoms, 4 k-points, cell with vacuum): 31 to 50 s each on 16 vCPUs, summing to 1.9 min.", "Together these used 8.5 vCPU-hours.", "These runs were for 3 cuts of its faces together."]}}